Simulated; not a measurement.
{"formula": "Ca2CeCl8", "space_group": "C2/m", "property": "orbital make-up of the electronic states", "method": {"name": "r²SCAN+rVV10, with Löwdin's projections of the states", "program": "our DFT code", "known_error": "In our tests on 61 crystals, our DFT code and VASP agreed within 0.05 eV on a centre and 1 point on a share nine times in ten, but another choice of orbitals often changes a share by 10 to 60% of itself, and typically moves a centre by 0.1 eV, or by 0.3 for an early metal's d and 0.7 for a metal's p."}, "notes": ["Our DFT code projects the states on free atoms' orbitals, made orthogonal by Löwdin's method, and our own script averages over energy, so counts and shares are approximate.", "A shell's centre is the mean energy of the middle 80% of its filled states, over all its element's atoms, and its marks are the means around their 10% and 90% points. Its count includes its share of the bonds, so a formally empty shell has one too.", "Energies are from the valence-band top, and states are counted down to −12 eV, or −17 for Ce 5d and Cl 3p. A shell may have gaps between its marks, so its centre is a mean and needn't be a level. Weight in a distant band can pull a mark far out, and the centre too.", "The shares of the highest filled and the lowest empty state are means over any states that are degenerate with them. Those within 0.3 eV can differ, since a flatter band nearby can outweigh that state.", "The rest of the states lies in shells that aren't named, such as most elements' outer s, or in no orbital, as between the atoms. Most metals' empty p shells aren't projected on, so their neighbours' counts and shares take in part of that weight.", "The empty d shell of Ca is projected on for the shares, and not for the counts.", "The d shells of Ca and Ce are wide enough to take in part of the neighbours' states, so their weight in the filled states can be too high.", "These states are calculated without spin–orbit coupling, which would split Ce 4f."], "caution": "The crystal's structure or ground state is in some doubt; see the notes after the results.", "structure": {"cell": {"a": 11.53, "b": 8.774, "c": 6.189, "beta": 107.27}, "sites": [["Ca", "4i", 0.341, 0, 0.5728], ["Ce", "2a", 0, 0, 0], ["Cl", "4i", 0.1334, 0, 0.7328], ["Cl", "4i", 0.4217, 0, 0.2116], ["Cl", "8j", 0.1537, 0.2, 0.253]], "relaxed_in": "r²SCAN+rVV10", "starting_structure": "a calculated one from the Alexandria database"}, "values": {"filled_shells": {"Ce 5d": {"electrons_per_atom": 1.9, "centre_eV": null, "lower_mark_eV": null, "upper_mark_eV": -1.6}, "Ce 4f": {"electrons_per_atom": 1.0, "centre_eV": -1.45, "lower_mark_eV": -2.3, "upper_mark_eV": -0.8}, "Cl 3p": {"electrons_per_atom": 5.5, "centre_eV": -1.57, "lower_mark_eV": -3.0, "upper_mark_eV": -0.3}}, "shares_within_0.3_eV_of_the_valence_band_top_percent": {"Cl 3p": 96, "Ca 3d": 3, "Ce 4f": 1, "the rest": 1}, "shares_within_0.3_eV_of_the_conduction_band_bottom_percent": {"Ce 4f": 96, "Cl 3p": 3}, "shares_of_the_highest_filled_state_percent": {"Cl 3p": 99, "Ca 3d": 1}, "shares_of_the_lowest_empty_state_percent": {"Ce 4f": 100}}, "ground_state": {"method": "r²SCAN+rVV10", "program": "our DFT code", "energy_above_hull_meV_per_atom": 70, "magnetic_order": "none"}, "notes_on_the_results": {"notes": ["Part of Ce 5d lies far down, among the s bands, which pull its lower mark down to −14.1 eV, and can pull its centre too, which comes out at −4.38 eV, so neither is given as a value.", "The remaining notes are on the crystal's structure and ground state.", "At its size, the gap in r²SCAN+rVV10 is typically 20 to 40% too narrow, by our tests, and can be under half the real one."]}, "run_times": {"this_property": ["Our DFT code, r²SCAN+rVV10 single point with density of states, 2 runs (11 atoms, 80 k-points, 640-point k-mesh for the density of states): 46 to 50 s each on 16 vCPUs (Intel Xeon).", "Of these, the runs added for the analysis of the shells (methods run: r²SCAN+rVV10) used 12 vCPU-minutes.", "Of these, the runs added for the analysis of the band edges (methods run: r²SCAN+rVV10) used 13 vCPU-minutes.", "A calculation may also rest on runs that weren't added for it."]}}